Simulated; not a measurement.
{"formula": "TlCu6O8I", "space_group": "Fm-3m", "property": "electric field gradients and quadrupole couplings", "method": {"name": "r²SCAN", "program": "dft", "known_error": "In our tests on 74 crystals, none a known magnet or with a U, 83 quadrupole couplings lay typically 10% from the measured ones, but small ones can be far off, and in four salts with nearly degenerate d orbitals Fe's Mössbauer splittings were mostly 1.6 to 3 times too large."}, "notes": ["The gradients are for atoms at rest. Vzz is the tensor's principal value of largest size. A coupling is the size of eQVzz/h, for the isotope's tabulated quadrupole moment Q (Stone, IAEA, INDC(NDS)-0833, 2021).", "Spin–orbit coupling is left out, which can move the gradients at and beside Tl and I. In our tests it moved some heavy elements' by next to nothing, and Bi's in Bi₂Se₃ by over half.", "The gradients are those of the magnetic state, whose order, uneven filling of the orbitals or slight distortion can give a site a gradient or an asymmetry that the structure's symmetry forbids. Where it makes a site's atoms differ, the largest is given. An NQR line leaves out the hyperfine field of that order, which would split it.", "The remaining notes are on the crystal's structure and ground state.", "Without a U, r²SCAN can turn an insulating oxide or halide with moments into a metal.", "r²SCAN can give a metal moments that are too large, or that the real one lacks, and can choose the wrong order."], "caution": "Some of these results are doubtful; see the notes after them.", "values": {"sites": {"Tl": {"Vzz_1e21_V_per_m2": 0.0}, "Cu": {"Vzz_1e21_V_per_m2": -6.84, "asymmetry": 0.14, "Vzz_axis": "along ⟨110⟩", "isotope": "63Cu", "quadrupole_coupling_size_MHz": 36.4, "highest_NQR_line_MHz": 18.3}, "I": {"Vzz_1e21_V_per_m2": 0.0}, "O": {"Vzz_1e21_V_per_m2": -7.77, "asymmetry": 0.0, "isotope": "17O", "quadrupole_coupling_size_MHz": 4.81, "highest_NQR_line_MHz": 1.44}}}, "structure": {"cell": {"a": 9.234}, "sites": [["Tl", "4a", 0, 0, 0], ["Cu", "24d", 0, 0.25, 0.25], ["I", "4b", 0.5, 0.5, 0.5], ["O", "32f", 0.145, 0.145, 0.145]], "relaxed_in": "r²SCAN", "starting_structure": "a calculated one, made by putting other elements into a structure from the Materials Project or the Crystallography Open Database and relaxing it with the learned potential PET-OMat"}, "ground_state": {"method": "r²SCAN", "program": "dft", "energy_above_hull_meV_per_atom": 0, "magnetic_order": "ferromagnetic", "kind_of_order_is_decided_in_this_method": false}, "notes_on_the_results": {"notes": ["Among the atoms of Cu, Vzz lies along 6 different directions.", "By Löwdin's projections, Cu's d orbitals hold 9.27 electrons, and dxy + dx²−y² − (dxz + dyz)/2 − dz² is −0.57, with z along the axis of Vzz. These counts move charge from anions to cations, so they compare only between sites with like neighbours, and to about 0.03 electron. A positive imbalance makes Vzz more positive, but uneven p orbitals, which aren't counted, often outweigh it.", "At O, a coarser mesh of k-points may change the gradient by up to a quarter, or by 0.04 × 10²¹ V/m² where it is small.", "The remaining notes are on the crystal's structure and ground state.", "The magnetic order is undecided, since the lowest states are too close to rank with confidence."]}, "run_times": {"this_property": ["r²SCAN single point with electric field gradients, 2 runs (16 atoms, spin-polarised): 13 s (8×8×8 k-mesh) and 21 s (1,024 k-points) on 16 vCPUs (AMD EPYC).", "r²SCAN single point (16 atoms, 8×8×8 k-mesh, spin-polarised): 17 s on 16 vCPUs (AMD EPYC).", "Together these used 14 vCPU-minutes."]}}